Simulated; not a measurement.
{"formula": "CuAuGa2S4", "space_group": "I-4", "property": "Seebeck coefficient against doping and temperature", "of": {"carriers": "electrons"}, "method": {"name": "Boltzmann equation at a constant relaxation time, on HSE06's bands with spin–orbit coupling, as our own script fitted them to its levels and r²SCAN's", "program": "The DFT code and BoltzTraP2 26.3.1", "known_error": "In our tests on 16 doped crystals with gaps under 1 eV in r²SCAN, it missed 66 measured coefficients by 20 μV/K in the median, and nine in ten by under 70."}, "notes": ["BoltzTraP2 interpolated the bands from 230 k-points that symmetry leaves distinct, and misses further points near the edges by about 2 meV.", "Each mass is that of one parabolic band with as many electrons and the same conductivity or Seebeck coefficient.", "The values without an axis are for grains of all orientations side by side.", "While one sign of carrier conducts, the coefficient depends on how the relaxation time changes with energy, and not on its length. The second set of values has scattering in proportion to the density of states, which in doped crystals missed measurements by more, nearly always falling short, and sometimes had the wrong sign.", "The highest power factor is sought among the dopings of 10¹⁷ to 10²¹ per cm³ that give the coefficient the carriers' own sign, and leave the Fermi level within 0.5 eV of the gap.", "Doping only moves the Fermi level in the static crystal's bands, which is crude at 10²¹ per cm³. Phonon drag and polarons are left out, and whether the crystal can be so doped or so heated isn't calculated.", "The remaining notes are on the crystal's structure and ground state.", "r²SCAN puts Cu's and Ag's filled d levels too high, so such a compound's gap is typically 0.6 to 1.1 eV too narrow, and can close."], "caution": "Some of these results are doubtful; see the notes after them.", "structure": {"cell": {"a": 5.471, "c": 10.604}, "sites": [["Cu", "2a", 0, 0, 0], ["Au", "2c", 0, 0.5, 0.25], ["Ga", "2b", 0, 0, 0.5], ["Ga", "2d", 0, 0.5, 0.75], ["S", "8g", 0.2348, 0.2662, 0.882]], "relaxed_in": "r²SCAN", "starting_structure": "a calculated one from the Open Quantum Materials Database"}, "values": {"net_doping_per_cm3": [1e+18, 1e+19, 1e+20, 1e+21], "seebeck_coefficient_microvolt_per_K": {"300 K": [-266, -102, -27, null], "600 K": [-357, -173, -55, null], "900 K": [-413, -223, -81, null]}, "seebeck_coefficient_with_scattering_by_density_of_states_microvolt_per_K": {"300 K": [-216, -65, -8, null], "600 K": [-301, -123, -19, null], "900 K": [-353, -165, -32, null]}, "seebeck_coefficient_by_axis_microvolt_per_K": {"a": {"300 K": [-266, -102, -27, null], "600 K": [-357, -173, -54, null], "900 K": [-413, -223, -80, null]}, "c": {"300 K": [-266, -102, -28, null], "600 K": [-357, -173, -55, null], "900 K": [-413, -224, -81, null]}}, "conductivity_over_relaxation_time_1e18_per_ohm_m_s": {"300 K": [0.16, 1.5, 11, null], "600 K": [0.15, 1.4, 11, null], "900 K": [0.14, 1.3, 11, null]}, "conductivity_over_relaxation_time_by_axis_1e18_per_ohm_m_s": {"a": {"300 K": [0.16, 1.5, 11, null], "600 K": [0.15, 1.4, 11, null], "900 K": [0.14, 1.3, 11, null]}, "c": {"300 K": [0.16, 1.5, 11, null], "600 K": [0.15, 1.4, 11, null], "900 K": [0.14, 1.4, 11, null]}}, "undoped_seebeck_coefficient_microvolt_per_K": {"900 K": -664}, "undoped_seebeck_coefficient_with_scattering_by_density_of_states_microvolt_per_K": {"900 K": -874}, "undoped_seebeck_coefficient_by_axis_microvolt_per_K": {"a": {"900 K": -673}, "c": {"900 K": -648}}, "undoped_conductivity_over_relaxation_time_1e18_per_ohm_m_s": {"900 K": 0.00034}, "undoped_conductivity_over_relaxation_time_by_axis_1e18_per_ohm_m_s": {"a": {"900 K": 0.00034}, "c": {"900 K": 0.00035}}, "undoped_carriers_of_each_sign_per_cm3": {"900 K": 2100000000000000.0}, "fermi_level_above_the_conduction_band_bottom_eV": {"300 K": [-0.01, 0.09, 0.38, null], "600 K": [-0.08, 0.06, 0.37, null], "900 K": [-0.18, 0.02, 0.36, null]}, "conductivity_mass_in_electron_masses": {"300 K": [0.18, 0.19, 0.25, null], "600 K": [0.19, 0.2, 0.26, null], "900 K": [0.2, 0.21, 0.26, null]}, "seebeck_mass_in_electron_masses": {"300 K": [0.17, 0.17, 0.2, null], "600 K": [0.17, 0.18, 0.2, null], "900 K": [0.18, 0.18, 0.2, null]}, "highest_power_factor_over_relaxation_time_1e10_W_per_m_K2_s": {"300 K": 1.6, "600 K": 4.4, "900 K": 7.9}, "doping_at_that_power_factor_per_cm3": {"300 K": 6e+18, "600 K": 2e+19, "900 K": 3e+19}, "seebeck_coefficient_at_that_power_factor_microvolt_per_K": {"300 K": -136, "600 K": -134, "900 K": -137}, "gap_of_these_bands_eV": 1.59}, "ground_state": {"method": "r²SCAN", "program": "dft", "energy_above_hull_meV_per_atom": 60, "magnetic_order": "none"}, "notes_on_the_results": {"notes": ["The bands are r²SCAN's, corrected by a fit to HSE06's own levels at 47 k-points. Near the edges the fit misses a point that is left out of it by about 3 meV, on average.", "The bands have a gap of 1.59 eV, against a gap of 0.77 eV in r²SCAN with spin–orbit coupling.", "Within 0.3 eV of their bottom, the conduction bands have minima at Γ (one valley).", "The undoped values hang on the gap, and the coefficient above all on the assumption that electrons and holes have the same relaxation time. At 900 K they hold only for a perfect crystal, since a real one's defects can outnumber so few carriers. At 900 K the coefficient can be tens of μV/K off, since the sums count no state over 18 kT from the Fermi level. At 300 and 600 K the gap is too wide for the sums to give them.", "A null Seebeck coefficient at one doping is where the Fermi level would lie over 0.5 eV beyond the gap, which wasn't calculated."]}, "run_times": {"this_property": ["r²SCAN+SOC single point with band energies, 7 runs (8 atoms, 128 k-points): from 11 s (bands at 90 k-points) to 26 s (bands at 97 k-points) on 16 vCPUs, summing to 1.7 min.", "Gaussian-process model of a hybrid's correction to the bands, 3 runs: 1 s each on 4 vCPUs (AMD EPYC), summing to 3 s.", "HSE06+SOC single point with band energies, 2 runs (8 atoms, 3×3×3 k-mesh, light settings): 2.3 min (bands at 18 k-points) and 3.1 min (bands at 23 k-points) on 16 vCPUs (Intel Xeon).", "BoltzTraP2, band interpolation and Boltzmann transport (8 atoms, 10 bands, 230 irreducible k-points): 12 s on 4 vCPUs (AMD EPYC).", "BoltzTraP2, band interpolation and search for valleys (8 atoms, 10 bands, 230 irreducible k-points): 10 s on 4 vCPUs (AMD EPYC).", "Together these used 1.9 vCPU-hours."]}}